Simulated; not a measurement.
{"formula": "HfZr5", "space_group": "P-62m", "property": "optical response and colour of a metal", "method": {"name": "r²SCAN", "program": "dft", "known_error": "In our tests on 21 metals, its reflectance near 633 nm missed the measured one by 4 percentage points in the median, but by 19 to 28 in copper, TiN and AuAl₂, and in an earlier test by 38 in VN."}, "notes": ["The spectrum is that of independent particles, without local fields or spin–orbit coupling. The free electrons' damping isn't calculated, but taken as 0.1 eV. The transitions between bands are smeared by 0.1 eV, and their lifetimes, which would smooth peaks and dips, are left out.", "A reflectance is a flat surface's at normal incidence, and the colour is that of its mirror reflection in daylight. They and ε are means over polarisations. The film is free-standing and has that mean ε, and the sunlight is AM1.5G. The sphere is far smaller than the wavelength, and a value for a range is a mean over photon energy. The dip is the lowest clear local minimum from 390 to 750 nm, and its place is only rough.", "The lowest plasmon is taken as the first energy at which ε₁ rises through zero with an ε₂ under 2, or under 5 if that zero is sharp. The strongest peak of energy loss can lie far higher."], "values": {"unscreened_plasma_energy_of_free_electrons_eV": 3.71, "least_unscreened_plasma_energy_over_polarisations_eV": 3.59, "polarisation_of_plasmon_and_onset": "across c", "lowest_plasmon_eV": 7.83, "interband_onset_eV": null, "reflectance_percent": {"450 nm": 61, "550 nm": 64, "633 nm": 61, "650 nm": 61}, "permittivity_at_633_nm": {"ε1": -1.6, "ε2": 29}, "dip_in_reflectance": {"wavelength_nm": 740, "reflectance_percent": 60}, "interband_ε2": {"0.5 eV": 35, "0.75 eV": 56, "1 eV": 42, "1.25 eV": 37, "1.5 eV": 38, "2 eV": 29, "3 eV": 17, "5 eV": 8.3}, "plasmonic_quality_−ε1/ε2_at_633_nm": 0.05, "colour_CIELAB": {"L*": 83, "a*": -2, "b*": 2, "C*": 3}, "sunlight_absorbed_by_an_opaque_piece_percent": 38, "daylight_through_a_10_nm_film_percent": 15, "width_of_hyperbolic_range_eV": 0.0, "absorption_of_a_small_sphere_in_water_um2_per_um3": {"400 to 700 nm": 11, "700 to 1350 nm": 3.7}, "mean_interband_ε2_from_800_to_2500_nm": 43}, "structure": {"cell": {"a": 5.608, "c": 5.136}, "sites": [["Hf", "1a", 0, 0, 0], ["Zr", "2c", "1/3", "2/3", 0], ["Zr", "3g", 0.3298, 0, 0.5]], "relaxed_in": "r²SCAN", "starting_structure": "a calculated one from the Open Quantum Materials Database"}, "ground_state": {"method": "r²SCAN", "program": "dft", "energy_above_hull_meV_per_atom": 27, "magnetic_order": "none"}, "notes_on_the_results": {"notes": ["The free electrons' plasma energy is 3.71 eV (3.6 across c and 3.9 along c). The plasmon is given for light polarised across c, since no other principal axis has a lower one. That polarisation's ε₁ first rises through zero at 0.58 eV, but with an ε₂ of 27 that is too damped to count as a plasmon. The lowest zero that is sharp, or has little loss, is the plasmon at 7.83 eV. By axis, the lowest plasmons are: 7.83 eV (a zero at 0.58 eV is too damped) across c and none under 8 eV (a zero at 0.41 eV is too damped) along c.", "Up to 8 eV, the mean ε₂ of the transitions between bands has a local peak of 56 at 0.8 eV. For light polarised across c, the ε₂ of the transitions between bands is already over 1 at 0.3 eV, the lowest energy that is looked at, so no onset is given. A clear window, in which it stays under 1 just above the plasmon, is looked for only where the plasmon lies under 5 eV.", "At 633 nm, by axis, ε is 6.1 + 27i across c and −17 + 33i along c. Depending on the polarisation, it reflects 56% across c and 71% along c, a contrast of 16 points by the unrounded values.", "The absorption of a small sphere of it in water has no strong, clear peak between 0.5 and 5 eV, but rises to 64 μm² per μm³ by 5 eV. The sphere's plasmon needs ε₁ near −3.5 and a small ε₂.", "From 1.56 eV to 2.27 eV, ε₁ is negative for one polarisation and positive for another, and that is the widest of several such stretches. But to count as hyperbolic it has to be larger in size than ε₂ in both, and no such range is 0.05 eV wide. Within that stretch it comes nearest at 1.80 eV, where ε is 6.7 + 26i across c and −20 + 42i along c.", "The remaining notes are on the crystal's structure and ground state.", "Another structure of this formula, one from our own calculations in space group Pmmm, lies 27 meV per atom below the crystal."]}, "run_times": {"this_property": ["r²SCAN single point with independent-particle optics (6 atoms, 576 k-points, 116 bands, k·p interpolation between the k-points): 65 s on 4 vCPUs (AMD EPYC)."]}}